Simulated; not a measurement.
{"material": "amorphous SiO₂/largely crystalline HfO₂ with an oxide layer of 75% Hg and 25% Ta", "family": "dipole layers between amorphous silica and largely crystalline hafnia", "design": {"dopant": "Hg", "codopant": "Ta", "share": 25}, "added_cations_1e14_per_cm2": {"Hg": 5.44, "Ta": 1.81}, "method": "Learned potentials made this structure. NEP89 quenched the two films, and PET-MAD relaxed them, and then, with every mass set to 25 u, melted the middle of the stack at 5000 K, held it at 3200 K for 4.5 ps, cooled it to 1400 K in 9 ps and then to 100 K, and relaxed it. r²SCAN at 500 eV (PAW, Γ point, dipole correction) then relaxed it for up to 12 steps, towards 0.12 eV/Å. Atoms tagged 0 stayed where the potentials put them, and those tagged 2 moved as one body. The undoped stacks' and crystalline oxides' values were calculated beforehand in the DFT code, with the same PAW files. A threshold shift is the vacuum step of a blank, which is the same stack with a layer of HfO₂, less this stack's.", "check_against_measurements": "This method missed its check: for six elements, differences between mean shifts were 0.32 V off, where 0.25 was allowed and predicting no change gives 0.44. That supports a large change's direction, and not its size. The other quantities are unchecked. No measured shift was compared for Hg.", "limits": "There is no silicon channel, gate metal or fixed charge, and the layer was put at the interface by hand. The potentials have no explicit long-range electrostatics. PET-MAD's energies favour large dipoles more than r²SCAN's do, so it probably exaggerates differences between layers. The slab's free faces can set its gap. The melt's height is fixed by an assumed volume for each oxide, which the added thickness mostly repeats.", "note": "This is one small glass. Its step scatters from glass to glass by 0.6 to 1.2 V, depending on the layer, so only the mean of many is a prediction. A state's shares are as the DFT code divides it among the atoms, and another division would give other shares.", "zero_of_the_shifts": "The blank only adds HfO₂ to HfO₂, which should shift nothing, yet its vacuum step lies 0.26 ± 0.05 V from that of the stack with no layer, for an unknown cause. So the zero of these shifts is unsure by about that much, and those from the blank were mostly more negative than the measured ones.", "r2SCAN": {"vacuum_step_hafnia_less_silica_eV": -0.529, "slab_gap_eV": 2.144, "highest_filled_state_shares": {"Si": 0.0, "O": 0.91, "Hf": 0.04, "Hg": 0.04, "Ta": 0.0}, "lowest_empty_state_shares": {"Si": 0.01, "O": 0.52, "Hf": 0.02, "Hg": 0.45, "Ta": 0.01}, "threshold_shift_V": -0.322, "largest_force_left_eV_per_angstrom": 0.662, "dopants": {"Hg": {"effective_coordination_number": 2.38, "oxygen_bond_angstrom": 2.057, "share_of_its_oxygens_on_Si": 0.09, "share_of_its_oxygens_on_Hf": 0.73}, "Ta": {"effective_coordination_number": 5.03, "oxygen_bond_angstrom": 1.941, "share_of_its_oxygens_on_Si": 0.0, "share_of_its_oxygens_on_Hf": 0.8}}, "Si_O_Si_bridges": 47, "oxygens_on_one_Si": 2, "O_O_bonds": 0}, "structure_from_the_learned_potentials": {"cell_angstrom": [10.5, 10.5, 29.0], "elements": "Si O Si O O O O O O Si O O O O Si Si O Si O Si O O O O Si O Si Si O O Si O O Si Si Si O O O Si O Si O O O Si Si Si Si O O O O O O O O O O O Si Si O O Si O O Si O O O O O O O Hf Hf O O Hf O O O Hf O O Hf O Hf O O Hf O Hf O O Hf Hf O O Hf O O Hf O O O O Hf Hf Hf O O O O O Hf O Hf O O O O O O O O Hf Hf O O O Hf Hf Hf O O O O O O Hf Hf O Hg O O O Hg Ta O O Ta O O Hg O O Hg O Hg Hg O", "tags": "0001010000110101000111100111100111110110010100100001100100011101111000111121211111212121212121111122121121212222111221222221121112212212122212221111111111111111111", "positions_angstrom": [[9.522, 5.212, 6.324], [1.116, 10.161, 7.534], [8.882, 2.516, 6.317], [1.563, 9.929, 11.629], [2.77, 6.05, 5.491], [8.202, 2.982, 12.233], [8.828, 3.955, 5.54], [6.67, 3.954, 8.89], [2.35, 8.626, 5.609], [1.227, 9.735, 5.945], [0.482, 7.554, 12.354], [9.414, 5.367, 12.415], [7.623, 1.512, 6.05], [4.546, 8.338, 9.934], [9.323, 7.994, 6.264], [3.379, 4.432, 9.06], [2.025, 3.406, 5.229], [4.542, 7.228, 8.774], [2.175, 1.933, 7.28], [2.741, 0.413, 11.041], [8.241, 0.818, 10.656], [0.774, 1.843, 9.445], [2.482, 1.948, 11.44], [5.944, 7.46, 7.956], [6.15, 8.318, 6.576], [4.121, 10.312, 11.636], [9.582, 6.884, 11.868], [10.319, 8.018, 9.309], [2.803, 0.296, 9.415], [8.635, 5.38, 7.691], [1.447, 2.0, 5.822], [7.335, 8.863, 10.202], [6.118, 2.193, 10.864], [7.049, 7.835, 11.448], [9.336, 3.943, 11.611], [1.392, 2.833, 10.609], [1.71, 0.561, 5.102], [4.264, 3.122, 9.35], [6.705, 6.288, 11.097], [3.375, 7.465, 6.06], [9.518, 6.581, 5.481], [7.372, 1.64, 11.771], [7.717, 8.217, 6.156], [4.217, 5.774, 9.435], [3.365, 7.484, 7.685], [2.111, 4.739, 6.205], [1.615, 8.305, 11.463], [8.258, 4.146, 8.667], [6.875, 0.624, 7.216], [3.033, 4.495, 7.501], [9.944, 7.774, 7.77], [7.041, 0.777, 13.07], [0.277, 3.249, 11.676], [5.924, 9.937, 6.668], [8.842, 2.826, 7.915], [9.823, 9.5, 9.726], [4.935, 7.755, 5.604], [0.576, 4.932, 6.704], [10.242, 9.147, 5.575], [1.355, 7.929, 9.883], [8.313, 10.061, 9.653], [5.794, 2.662, 9.342], [5.98, 1.523, 8.208], [9.535, 6.93, 10.244], [4.405, 8.722, 11.49], [9.002, 4.251, 10.074], [5.764, 8.406, 12.283], [1.67, 0.915, 8.432], [10.326, 1.927, 5.945], [8.086, 10.448, 8.061], [2.052, 4.183, 9.974], [3.095, 7.881, 12.009], [8.233, 10.448, 16.23], [8.418, 8.984, 19.813], [1.474, 4.767, 23.894], [1.541, 0.033, 18.527], [8.479, 6.212, 22.364], [0.226, 2.652, 14.916], [6.576, 9.182, 18.131], [10.171, 7.914, 19.734], [8.588, 1.194, 20.083], [1.456, 1.253, 20.226], [6.722, 2.376, 21.888], [10.161, 2.524, 19.778], [1.467, 2.323, 23.831], [8.366, 7.815, 12.438], [3.222, 3.619, 23.47], [1.472, 9.001, 19.987], [6.724, 3.626, 23.474], [3.17, 4.115, 18.343], [4.977, 10.018, 23.89], [3.256, 2.679, 19.8], [10.22, 7.619, 21.873], [3.216, 7.938, 19.787], [0.258, 1.829, 17.998], [3.096, 6.556, 18.246], [8.277, 10.341, 18.254], [4.952, 10.446, 18.635], [6.727, 10.346, 22.077], [8.48, 10.024, 23.888], [6.662, 2.644, 19.626], [3.227, 5.09, 22.078], [1.521, 6.458, 20.271], [6.749, 7.764, 19.742], [10.223, 10.345, 22.067], [8.509, 6.554, 20.24], [3.222, 2.369, 21.883], [4.822, 5.416, 16.33], [4.977, 0.96, 22.368], [10.227, 8.873, 23.456], [1.474, 0.957, 22.356], [10.215, 2.373, 21.877], [5.61, 3.87, 14.086], [0.84, 4.368, 17.088], [8.491, 3.66, 19.403], [8.475, 2.331, 23.84], [4.977, 6.208, 22.367], [1.663, 7.363, 14.828], [3.228, 8.871, 23.461], [6.737, 7.624, 21.882], [3.23, 7.617, 21.878], [3.229, 10.342, 22.07], [4.971, 4.77, 23.898], [3.306, 1.345, 18.341], [4.962, 9.034, 20.067], [1.476, 7.576, 23.826], [5.029, 3.804, 20.035], [6.74, 0.131, 14.975], [4.979, 3.303, 15.831], [8.486, 7.58, 23.839], [6.726, 5.097, 22.085], [3.239, 9.323, 18.171], [8.474, 0.964, 22.362], [1.476, 6.204, 22.36], [4.94, 5.266, 18.49], [4.97, 2.326, 23.844], [6.665, 1.162, 18.332], [4.982, 7.577, 23.837], [8.476, 4.774, 23.895], [10.225, 5.091, 22.074], [4.911, 6.495, 20.211], [6.732, 8.874, 23.466], [10.222, 3.62, 23.466], [1.478, 10.018, 23.881], [3.315, 6.399, 15.546], [6.565, 6.473, 18.218], [8.48, 5.982, 15.973], [10.25, 9.545, 18.217], [7.009, 7.431, 15.759], [1.572, 5.323, 18.612], [3.013, 3.069, 15.69], [1.65, 0.527, 16.388], [1.273, 2.56, 16.287], [4.968, 1.26, 20.244], [5.811, 8.913, 15.163], [10.362, 6.573, 15.529], [6.004, 3.64, 17.717], [0.112, 6.614, 18.191], [1.685, 9.299, 15.477], [5.51, 1.376, 15.778], [8.492, 5.114, 17.916], [6.136, 5.081, 12.628], [1.251, 3.866, 19.868]]}, "structure_after_r2SCAN": {"cell_angstrom": [10.5, 10.5, 29.0], "elements": "Si O Si O O O O O O Si O O O O Si Si O Si O Si O O O O Si O Si Si O O Si O O Si Si Si O O O Si O Si O O O Si Si Si Si O O O O O O O O O O O Si Si O O Si O O Si O O O O O O O Hf Hf O O Hf O O O Hf O O Hf O Hf O O Hf O Hf O O Hf Hf O O Hf O O Hf O O O O Hf Hf Hf O O O O O Hf O Hf O O O O O O O O Hf Hf O O O Hf Hf Hf O O O O O O Hf Hf O Hg O O O Hg Ta O O Ta O O Hg O O Hg O Hg Hg O", "tags": "0001010000110101000111100111100111110110010100100001100100011101111000111121211111212121212121111122121121212222111221222221121112212212122212221111111111111111111", "positions_angstrom": [[9.522, 5.212, 6.324], [1.116, 10.161, 7.534], [8.882, 2.516, 6.317], [1.559, 9.944, 11.612], [2.77, 6.05, 5.491], [8.176, 3.033, 12.206], [8.828, 3.955, 5.54], [6.67, 3.954, 8.89], [2.35, 8.626, 5.609], [1.227, 9.735, 5.945], [0.487, 7.527, 12.311], [9.345, 5.413, 12.353], [7.623, 1.512, 6.05], [4.547, 8.358, 9.915], [9.323, 7.994, 6.264], [3.363, 4.443, 9.06], [2.025, 3.406, 5.229], [4.542, 7.228, 8.774], [2.175, 1.933, 7.28], [2.74, 0.425, 11.029], [8.214, 0.86, 10.677], [0.771, 1.841, 9.441], [2.464, 1.954, 11.443], [5.944, 7.46, 7.956], [6.15, 8.318, 6.576], [4.118, 10.325, 11.621], [9.564, 6.904, 11.814], [10.326, 8.057, 9.298], [2.816, 0.314, 9.405], [8.635, 5.38, 7.691], [1.447, 2.0, 5.822], [7.304, 8.944, 10.164], [6.071, 2.242, 10.826], [7.049, 7.898, 11.382], [9.331, 3.972, 11.612], [1.376, 2.841, 10.604], [1.71, 0.561, 5.102], [4.238, 3.124, 9.305], [6.716, 6.379, 10.947], [3.375, 7.465, 6.06], [9.518, 6.581, 5.481], [7.315, 1.727, 11.739], [7.717, 8.217, 6.156], [4.203, 5.782, 9.444], [3.365, 7.484, 7.685], [2.111, 4.739, 6.205], [1.619, 8.321, 11.459], [8.258, 4.146, 8.667], [6.875, 0.624, 7.216], [3.033, 4.495, 7.501], [9.944, 7.774, 7.77], [6.821, 0.986, 13.044], [0.26, 3.254, 11.662], [5.924, 9.937, 6.668], [8.842, 2.826, 7.915], [9.822, 9.536, 9.733], [4.935, 7.755, 5.604], [0.576, 4.932, 6.704], [10.242, 9.147, 5.575], [1.359, 7.967, 9.872], [8.318, 10.116, 9.658], [5.768, 2.682, 9.308], [5.98, 1.523, 8.208], [9.534, 6.958, 10.197], [4.411, 8.739, 11.472], [9.018, 4.251, 10.057], [5.772, 8.417, 12.265], [1.67, 0.915, 8.432], [10.326, 1.927, 5.945], [8.086, 10.448, 8.061], [2.039, 4.191, 9.972], [3.105, 7.886, 11.978], [8.232, 11.572, 15.776], [8.433, 10.316, 19.307], [1.535, 6.148, 23.399], [1.582, 1.38, 18.076], [8.54, 7.593, 21.869], [0.086, 3.897, 14.481], [6.603, 10.532, 17.554], [10.235, 9.281, 19.247], [8.718, 2.51, 19.66], [1.527, 2.642, 19.731], [6.783, 3.757, 21.393], [10.178, 3.895, 19.323], [1.528, 3.704, 23.337], [8.373, 7.88, 12.357], [3.284, 5.0, 22.976], [1.54, 10.364, 19.528], [6.785, 5.007, 22.98], [3.222, 5.437, 17.825], [5.038, 11.398, 23.396], [3.288, 4.046, 19.327], [10.282, 9.0, 21.378], [3.296, 9.307, 19.28], [0.187, 3.143, 17.528], [3.187, 7.891, 17.726], [8.362, 11.673, 17.804], [4.995, 11.862, 18.047], [6.788, 11.727, 21.583], [8.541, 11.405, 23.394], [6.688, 4.002, 19.219], [3.288, 6.471, 21.584], [1.594, 7.812, 19.753], [6.75, 9.134, 19.209], [10.285, 11.726, 21.572], [8.581, 7.901, 19.715], [3.283, 3.75, 21.388], [4.849, 6.385, 15.788], [5.038, 2.341, 21.874], [10.288, 10.254, 22.962], [1.536, 2.338, 21.861], [10.277, 3.754, 21.382], [5.768, 4.096, 14.06], [0.874, 5.695, 16.591], [8.503, 5.006, 19.044], [8.536, 3.712, 23.345], [5.038, 7.589, 21.872], [1.766, 8.637, 14.451], [3.289, 10.252, 22.966], [6.798, 9.005, 21.387], [3.292, 8.998, 21.383], [3.29, 11.723, 21.575], [5.032, 6.15, 23.404], [3.329, 2.778, 17.8], [5.031, 10.396, 19.511], [1.538, 8.957, 23.332], [5.048, 5.209, 19.609], [6.46, 0.846, 14.993], [4.818, 4.152, 15.738], [8.548, 8.961, 23.344], [6.787, 6.478, 21.59], [3.258, 10.704, 17.69], [8.536, 2.345, 21.867], [1.537, 7.584, 21.865], [4.985, 6.571, 18.005], [5.031, 3.707, 23.35], [6.818, 2.49, 17.967], [5.043, 8.958, 23.342], [8.537, 6.155, 23.401], [10.287, 6.471, 21.58], [4.959, 7.863, 19.701], [6.793, 10.255, 22.972], [10.283, 5.001, 22.972], [1.539, 11.398, 23.387], [3.411, 7.538, 15.051], [6.607, 7.759, 17.719], [8.638, 7.032, 15.495], [10.321, 10.868, 17.77], [7.012, 8.251, 15.224], [1.64, 6.676, 18.109], [2.915, 4.225, 15.187], [1.6, 1.813, 15.943], [1.168, 3.828, 15.826], [4.979, 2.647, 19.72], [5.56, 9.603, 14.99], [10.462, 7.791, 15.084], [5.977, 4.82, 17.352], [0.192, 7.984, 17.684], [1.75, 10.538, 15.13], [5.174, 2.071, 15.934], [8.634, 6.537, 17.605], [6.198, 5.236, 12.535], [1.294, 5.236, 19.356]]}, "run_times": ["melt and quench of 2 cells with the learned potential PET-MAD, 64 runs (163 atoms): 2,090 to 4,747 s each on 4 vCPUs (AMD EPYC, Intel Xeon).", "r²SCAN relaxation, 121 runs (163 atoms): 178 to 1,068 s each on 16 vCPUs (AMD EPYC, Intel Xeon).", "HSE06 single point, 3 runs (163 atoms): 569 to 988 s each on 16 vCPUs (AMD EPYC, Intel Xeon)."]}